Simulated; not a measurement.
{"material": "amorphous Ca₀.₆Ti₀.₄O₁.₄ on 4H-SiC", "family": "amorphous insulators on GaN and silicon carbide", "design": {"channel": "4H-SiC", "host": "Ca", "guest": "Ti", "share": 0.4, "nitrogen": 0}, "what": "one cell of amorphous Ca₀.₆Ti₀.₄O₁.₄", "formula": "Ca27Ti18O63", "method": "Quenched from the melt with the learned potential PET-MAD, which also gave the vibrations, and relaxed with its cell in r²SCAN (our DFT code). The gap with vibrations is from one snapshot, so its difference from the gap at rest is noisy. A gap is at Γ. It passes over one filled level for every 20 anions, and up to as many empty ones that are spread over fewer than ten atoms. The optical permittivity is from r²SCAN in VASP.", "check_against_measurements": {"summary": "Barriers for holes were compared with 18 photoemission values from three groups, mostly of simple oxides on GaN. A change of insulator within one group's values was 0.63 eV off, against 1.03 eV for predicting no change, but among the metal oxides alone it was hardly better than predicting no change. Barriers for electrons failed the same check (1.6 eV off, no better than no change), and oxynitrides, the interface's own dipole and the other properties are unchecked.", "properties": {"barrier for holes": {"bar": "missed, with an error in a change of 0.63 eV, where 0.5 was allowed and predicting no change gives 1.03", "least_change_taken_as_resolved": "0.65 eV"}}, "failed": {"barrier for electrons": "an error in a change of 1.63 eV, against a bar of 0.50 and 1.60 for predicting no change"}}, "known_limit": "Against 12 measured cases on GaN and SiC, ten of this method's conduction edges were within about 0.8 eV, as often high as low. MgO's was about 3 eV too low, and that of an oxide of Al and Ti 1.5 eV too high. So a change in the barrier for electrons between insulators was no better than predicting none.", "caveats": ["By our own rule, a cell is partly crystallised if its cations' strongest Bragg peak is over half a perfect crystal's. Glassy ones have 0.15 to 0.4 of it, and some lie between.", "The hybrid's gaps of these glasses can miss those of real films by about 2 eV either way. Silica's is 9.9 eV against a measured 8.9 (Afanas'ev and Stesmans, 2000), and MgO's barriers on GaN are 2.3 eV for holes and 0.1 for electrons, against a measured 1.2 and 2.8 (Supardan and colleagues, 2019)."], "quench_ps": 13.8, "partly_crystallised": false, "density_g_cm3": 3.085, "optical_permittivity_zz": 3.495, "gap_ev": {"r2scan": 4.085, "hse06": 5.346, "dielectric_dependent_pbe0": 6.472, "dielectric_dependent_pbe0_with_vibrations": 5.958}, "cations": {"Ca": {"anions_around": 5.852, "median_bond_angstrom": 2.365}, "Ti": {"anions_around": 4.667, "median_bond_angstrom": 1.843}}, "largest_force_left_ev_angstrom": 0.066, "structure_from_learned_potential": {"lattice_angstrom": [[11.824, 0.0, 0.0], [0.0, 11.824, 0.0], [0.0, 0.0, 11.824]], "sites_fractional": [["O", 0.9738, 0.6649, 0.91], ["O", 0.1459, 0.4359, 0.4237], ["O", 0.7806, 0.5967, 0.0536], ["Ti", 0.0359, 0.603, 0.5644], ["O", 0.2062, 0.7529, 0.3483], ["O", 0.2202, 0.9461, 0.5662], ["Ti", 0.5678, 0.7832, 0.2188], ["Ti", 0.9428, 0.6224, 0.0828], ["Ca", 0.2925, 0.5703, 0.7076], ["O", 0.554, 0.6474, 0.9667], ["Ca", 0.4345, 0.4927, 0.9745], ["O", 0.4838, 0.4297, 0.1562], ["O", 0.1037, 0.6791, 0.0823], ["Ti", 0.8899, 0.3105, 0.9971], ["Ti", 0.6874, 0.7017, 0.9961], ["O", 0.3709, 0.1722, 0.6527], ["Ca", 0.5656, 0.1728, 0.6125], ["Ti", 0.268, 0.4285, 0.3384], ["O", 0.937, 0.3958, 0.8814], ["O", 0.4068, 0.8251, 0.4511], ["Ca", 0.0231, 0.5065, 0.2934], ["Ca", 0.6093, 0.8934, 0.4901], ["Ca", 0.871, 0.5393, 0.7783], ["Ti", 0.8992, 0.7993, 0.8838], ["O", 0.9098, 0.1523, 0.413], ["O", 0.9158, 0.8798, 0.0108], ["Ca", 0.0246, 0.8073, 0.3626], ["O", 0.3821, 0.3592, 0.4358], ["O", 0.8556, 0.8358, 0.4564], ["O", 0.2019, 0.2182, 0.4992], ["Ca", 0.9499, 0.0689, 0.075], ["O", 0.2576, 0.384, 0.6691], ["O", 0.1807, 0.6706, 0.5712], ["O", 0.6253, 0.8979, 0.3031], ["Ti", 0.803, 0.1178, 0.5108], ["O", 0.3459, 0.5736, 0.3663], ["Ca", 0.1547, 0.3666, 0.0638], ["O", 0.8254, 0.0037, 0.6167], ["O", 0.891, 0.3893, 0.3787], ["Ca", 0.8498, 0.239, 0.2449], ["O", 0.7609, 0.334, 0.0775], ["O", 0.5132, 0.3583, 0.6252], ["O", 0.7053, 0.7822, 0.6154], ["Ti", 0.8434, 0.8389, 0.609], ["Ca", 0.021, 0.3053, 0.5128], ["Ca", 0.4163, 0.7911, 0.9737], ["Ca", 0.228, 0.1312, 0.3363], ["O", 0.3123, 0.6381, 0.0092], ["O", 0.9513, 0.7087, 0.6413], ["O", 0.1973, 0.2009, 0.8604], ["Ti", 0.1731, 0.6318, 0.9421], ["O", 0.6633, 0.8178, 0.0951], ["Ca", 0.8069, 0.9059, 0.2077], ["Ca", 0.1768, 0.1122, 0.659], ["O", 0.0034, 0.4746, 0.64], ["O", 0.9938, 0.9456, 0.2364], ["O", 0.426, 0.7904, 0.1649], ["Ti", 0.3064, 0.6964, 0.4614], ["O", 0.5102, 0.1809, 0.1271], ["O", 0.625, 0.6515, 0.2717], ["O", 0.6631, 0.0772, 0.4613], ["O", 0.386, 0.0579, 0.4007], ["Ca", 0.2833, 0.6576, 0.1986], ["Ca", 0.6014, 0.1015, 0.277], ["O", 0.7567, 0.2596, 0.5648], ["O", 0.2011, 0.4846, 0.2088], ["O", 0.9938, 0.2537, 0.1015], ["O", 0.4835, 0.9732, 0.6195], ["O", 0.6813, 0.3055, 0.3254], ["Ti", 0.323, 0.2952, 0.5671], ["O", 0.3402, 0.3213, 0.0109], ["Ca", 0.6587, 0.1849, 0.9951], ["Ti", 0.3628, 0.9597, 0.5116], ["O", 0.3499, 0.0082, 0.8721], ["O", 0.2862, 0.2828, 0.2429], ["Ti", 0.2011, 0.0565, 0.9063], ["O", 0.1756, 0.4881, 0.8973], ["O", 0.9753, 0.4816, 0.1082], ["O", 0.7554, 0.7423, 0.8603], ["Ti", 0.7529, 0.3691, 0.4435], ["Ca", 0.0917, 0.3524, 0.7753], ["O", 0.1478, 0.0295, 0.0454], ["O", 0.8534, 0.171, 0.9326], ["Ca", 0.0912, 0.8638, 0.1103], ["O", 0.9169, 0.6894, 0.2207], ["Ca", 0.7855, 0.6587, 0.3888], ["O", 0.1112, 0.9938, 0.8023], ["O", 0.6928, 0.5067, 0.4596], ["O", 0.5635, 0.1034, 0.8107], ["O", 0.6882, 0.5199, 0.7383], ["O", 0.9725, 0.6233, 0.4312], ["Ca", 0.9218, 0.0827, 0.7721], ["Ca", 0.5, 0.5035, 0.4765], ["Ti", 0.4114, 0.2963, 0.1429], ["Ca", 0.1228, 0.8287, 0.6988], ["O", 0.4604, 0.5368, 0.7867], ["Ca", 0.6658, 0.4659, 0.1826], ["O", 0.2106, 0.7217, 0.8233], ["Ti", 0.4776, 0.984, 0.7796], ["O", 0.4093, 0.6399, 0.573], ["O", 0.0153, 0.2045, 0.6714], ["O", 0.5256, 0.8525, 0.8302], ["Ti", 0.5657, 0.4302, 0.7542], ["Ca", 0.5876, 0.6888, 0.7424], ["O", 0.9272, 0.8803, 0.7583], ["Ca", 0.393, 0.2331, 0.8436], ["O", 0.7652, 0.0857, 0.1655], ["O", 0.5545, 0.3403, 0.8785]]}, "structure_after_r2scan": {"lattice_angstrom": [[11.243, -0.711, -0.006], [-0.711, 11.658, -0.176], [-0.006, -0.176, 12.17]], "sites_fractional": [["O", 0.05, 0.7017, 0.8505], ["O", 0.1704, 0.4133, 0.4282], ["O", 0.8295, 0.6133, 0.0134], ["Ti", 0.0151, 0.6179, 0.5899], ["O", 0.2087, 0.693, 0.3587], ["O", 0.18, 0.9273, 0.5622], ["Ti", 0.6278, 0.7882, 0.2004], ["Ti", 0.954, 0.6136, 0.1143], ["Ca", 0.2887, 0.5446, 0.7118], ["O", 0.5967, 0.6696, 0.9537], ["Ca", 0.4522, 0.4944, 0.9807], ["O", 0.4688, 0.4181, 0.1551], ["O", 0.1031, 0.677, 0.0651], ["Ti", 0.869, 0.3018, 0.0015], ["Ti", 0.7469, 0.7345, 0.9802], ["O", 0.3256, 0.1453, 0.6207], ["Ca", 0.5208, 0.1924, 0.5365], ["Ti", 0.2889, 0.4131, 0.3337], ["O", 0.9228, 0.3983, 0.8959], ["O", 0.382, 0.8296, 0.4798], ["Ca", 0.058, 0.5344, 0.3243], ["Ca", 0.5957, 0.8963, 0.4997], ["Ca", 0.8745, 0.5573, 0.8145], ["Ti", 0.9613, 0.8275, 0.8417], ["O", 0.8948, 0.1562, 0.4184], ["O", 0.9338, 0.8656, 0.9828], ["Ca", 0.077, 0.818, 0.4065], ["O", 0.3845, 0.3253, 0.4439], ["O", 0.901, 0.863, 0.4734], ["O", 0.142, 0.1826, 0.4941], ["Ca", 0.9049, 0.0524, 0.0548], ["O", 0.2216, 0.3521, 0.6659], ["O", 0.1828, 0.6556, 0.5842], ["O", 0.6821, 0.8543, 0.332], ["Ti", 0.7895, 0.1376, 0.5257], ["O", 0.384, 0.5605, 0.3767], ["Ca", 0.1453, 0.3885, 0.0647], ["O", 0.7615, 0.9928, 0.5974], ["O", 0.9068, 0.3982, 0.3897], ["Ca", 0.8766, 0.2653, 0.244], ["O", 0.7422, 0.33, 0.0829], ["O", 0.4881, 0.3482, 0.6466], ["O", 0.7021, 0.7603, 0.586], ["Ti", 0.8407, 0.852, 0.6089], ["Ca", 0.0099, 0.3177, 0.52], ["Ca", 0.4475, 0.7822, 0.9727], ["Ca", 0.194, 0.1066, 0.3256], ["O", 0.3217, 0.6239, 0.0265], ["O", 0.9595, 0.7414, 0.6618], ["O", 0.144, 0.1713, 0.8265], ["Ti", 0.1913, 0.6356, 0.9319], ["O", 0.7191, 0.8494, 0.0827], ["Ca", 0.8637, 0.9792, 0.3271], ["Ca", 0.0784, 0.0674, 0.6558], ["O", 0.9854, 0.4804, 0.6556], ["O", 0.0587, 0.9566, 0.2805], ["O", 0.4736, 0.7979, 0.1643], ["Ti", 0.3171, 0.6768, 0.4757], ["O", 0.489, 0.1694, 0.123], ["O", 0.6643, 0.646, 0.2169], ["O", 0.6481, 0.0836, 0.4446], ["O", 0.3627, 0.0572, 0.4088], ["Ca", 0.3303, 0.6517, 0.2128], ["Ca", 0.6118, 0.1111, 0.2612], ["O", 0.726, 0.2826, 0.5493], ["O", 0.2169, 0.4786, 0.2207], ["O", 0.9863, 0.2484, 0.0833], ["O", 0.4715, 0.9912, 0.6228], ["O", 0.6867, 0.2983, 0.3145], ["Ti", 0.2731, 0.2673, 0.5505], ["O", 0.3148, 0.3064, 0.9986], ["Ca", 0.6108, 0.2008, 0.9738], ["Ti", 0.3344, 0.9781, 0.5281], ["O", 0.3571, 0.0542, 0.8592], ["O", 0.2737, 0.2665, 0.2397], ["Ti", 0.1928, 0.0528, 0.9023], ["O", 0.1716, 0.4892, 0.8802], ["O", 0.9662, 0.4712, 0.1559], ["O", 0.796, 0.7487, 0.8341], ["Ti", 0.7531, 0.3801, 0.431], ["Ca", 0.0495, 0.337, 0.7755], ["O", 0.141, 0.0318, 0.0382], ["O", 0.8101, 0.1607, 0.9388], ["Ca", 0.078, 0.8638, 0.1225], ["O", 0.9464, 0.7028, 0.2357], ["Ca", 0.7848, 0.6894, 0.3837], ["O", 0.1187, 0.9322, 0.8212], ["O", 0.6846, 0.5107, 0.419], ["O", 0.6032, 0.1146, 0.797], ["O", 0.6955, 0.5246, 0.7294], ["O", 0.9631, 0.6322, 0.4558], ["Ca", 0.7978, 0.0831, 0.7691], ["Ca", 0.5064, 0.4929, 0.506], ["Ti", 0.3864, 0.2774, 0.1278], ["Ca", 0.1907, 0.8032, 0.7142], ["O", 0.4608, 0.5281, 0.796], ["Ca", 0.658, 0.4525, 0.2033], ["O", 0.292, 0.7164, 0.8353], ["Ti", 0.4857, 0.0032, 0.7758], ["O", 0.4166, 0.6305, 0.5864], ["O", 0.9212, 0.1887, 0.649], ["O", 0.5312, 0.8723, 0.821], ["Ti", 0.5659, 0.4272, 0.7611], ["Ca", 0.6001, 0.6941, 0.7464], ["O", 0.9135, 0.939, 0.7393], ["Ca", 0.3462, 0.2565, 0.801], ["O", 0.7941, 0.0868, 0.1988], ["O", 0.5423, 0.3436, 0.8851]]}, "run_times": ["r²SCAN and HSE06 on the channel's crystal in our DFT code (8 atoms): 8 s on 16 vCPUs (Intel Xeon).", "melt, quench and vibrations of the glass with PET-MAD, 6 runs (108 atoms): 1,828 to 1,943 s each on 4 vCPUs (AMD EPYC).", "r²SCAN relaxation of the glass in our DFT code, 6 runs (108 atoms): 170 to 753 s each on 16 vCPUs (AMD EPYC, Intel Xeon).", "levels of the glass in our DFT code, once with HSE06 and twice with dielectric-dependent PBE0, 6 runs (108 atoms): 351 to 775 s each on 16 vCPUs (AMD EPYC, Intel Xeon).", "melt and quench of the insulator on the channel with PET-MAD, 10 runs (281 atoms): 707 to 1,510 s each on 16 vCPUs (AMD EPYC, Intel Xeon).", "r²SCAN relaxation of the stack in our DFT code, 10 runs (377 atoms): 262 to 895 s each on 16 vCPUs (AMD EPYC, Intel Xeon)."]}